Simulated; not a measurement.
{"formula": "GeSi", "crystal": "ordered SiGe", "space_group": "F-43m", "property": "how much a point defect lowers the lattice thermal conductivity", "of": {"defect": "O between the atoms", "charge": 0, "unpaired_electrons": 0, "masses_amu": {"O": 16.0}, "1e20_per_cm3_as_percent_of_the_atoms": 0.21}, "series": ["Defects between the atoms in ordered SiGe, at a charge of 0, as scatterers of heat", "O between the atoms in ordered SiGe, at each charge, as a scatterer of heat", "O between the atoms in different crystals, at a charge of 0, as a scatterer of heat"], "method": {"programs": "VASP 6.6.1 for the forces, phono3py 4.13 for three-phonon scattering and the Boltzmann equation, FourPhonon 1.3 for four-phonon scattering, and our own scripts for the sum over the three lowest branches, isotope scattering (by Tamura's formula), relaxations, force constants and T-matrix", "steps": ["The defect's spin and starting structure were taken from a separate search of ours in VASP, among several structures. By that search's energies in r²SCAN, set against HSE06's band edges, this is its stable charge for Fermi levels from 0 to 1.09 eV above the valence-band top, in a gap of 1.09 eV.", "It was relaxed in r²SCAN in supercells of 64 and 216 sites, and from r²SCAN's structure in HSE06 and in PBEsol in 64, each at that method's own lattice constants. Since one k-point can distort a defect in the small supercell, r²SCAN relaxed it there with 4 symmetric ones, and the force that one alone then leaves was taken out of the other two methods' relaxations. Its distances and stretching constants are given for the large supercell in r²SCAN, and for the small one in the other two.", "In each of those, force constants were calculated for the guest and its first neighbours, and for any far-moved or spin-bearing atoms and their neighbours, by moves of ±0.02 Å, with symmetry used for equivalent atoms. In r²SCAN's small supercell that was done for the nearest 18 atoms, out to about the second neighbours, and every method takes the outer ones' part from there. HSE06 and PBEsol take the change from the small supercell to the large one from r²SCAN. Further out, to about 11 Å, the change in the force constants comes from the defect's strain and the pure crystal's third-order constants.", "Each phonon's rate of scattering is the T-matrix's, which holds to all orders for one defect in an endless crystal (after Mingo and others, 2010). It's averaged over the defect's orientations, multiplied by the concentration, and added to the phonon's other rates. A rate that is given for a frequency is a weighted mean over the phonons within about 12% of it, each scaled to it as the fourth power (or within about 20% and as the square, for the pure crystal's). So near a sharp resonance it can be far from the rate at that very frequency. Mass and bonds interfere, so their separate parts don't add up to the whole. A resonance here is a frequency at which one scattering channel's phase shift rises through an odd multiple of π/2, where that channel scatters as strongly as it can. It may be sharp or very broad, and is counted only if the shift goes on by at least 0.1π before it falls back. The shifts are found with the crystal's spectrum smoothed over about 0.2% of its highest frequency, so a resonance that needs a sharper feature of that spectrum, such as a flat band's edge, isn't counted. In 200 tests on coarser grids of frequencies and wavevectors, 96% gave the same result within 3%. In the others the lowest resonance moved by up to 60%, or was found on only one grid.", "The pure crystal was relaxed in each method, at 0 K and with no thermal expansion. HSE06's was relaxed in r²SCAN with the hybrid's change in the forces and stress added, as found in a supercell of 64 atoms.", "Its harmonic force constants come from moving each atom by ±0.02 Å, in r²SCAN in a supercell of 216 atoms. HSE06's and PBEsol's are those, plus the method's own difference from r²SCAN in 64 atoms. Each supercell has one k-point, away from Γ, and a cutoff of 420 eV. The host's Ge has its d shell in the PAW core. The dipoles' long-range part has VASP's Born charges in PBEsol, and the electronic permittivity in r²SCAN from our DFT code.", "Its third- and fourth-order constants were fitted to the forces in small, randomly shaken supercells, in r²SCAN and in PBEsol. HSE06 has no fit of its own. It takes r²SCAN's, with the third order multiplied by 1.01, the ratio of the two methods' cubic forces in one shaken supercell.", "The conductivity is the lattice's alone, with three-phonon, four-phonon and natural isotope scattering, and is a mean over directions unless one is named. Relaxation times were summed over a mesh of 29,791 wavevectors, except in the three lowest branches, which our own script summed over 6,000 distinct ones that crowd towards Γ. There the three- and four-phonon rates are interpolated, with the three-phonon ones near Γ calculated on meshes two and four times as fine. For longer waves than were calculated, both are taken to fall as the square of the frequency. What the full solution of the Boltzmann equation adds to the relaxation times' result was taken from a mesh of 9,261 wavevectors, and the tunnelling between branches was added."], "known_error": "This method missed our pass mark against measurements at 300 K. For 11 impurities that give few free carriers, r²SCAN's added thermal resistivity is typically off by a factor of 1.6, either way, where the mark was 1.5. The worst three are off by 2.5 to 3, and the conductivity itself typically by 22%. Of 21 pairs of their samples that differ clearly, 15 are in the right order. A twelfth impurity gave no result. No interstitial is in that check. The change in the force constants is cut off beyond the nearest atoms, in every method alike. Against r²SCAN's own forces for a frozen sound wave, on ten dopants, that put the bonds' part of the scattering off by about 10% in the middle of the acoustic band, and by a typical factor of 1.5 (2.7 at worst) at the lowest frequencies tested, either way. Against published calculations of 12 defects, r²SCAN's added resistivity is within 40% for nine. For three shallow dopants it's about two to four times smaller than theirs, which we haven't explained."}, "results": {"r²SCAN": {"mean_conductivity_at_300_K_W_per_m_K": {"pure": 128, "1e17 per cm³": 128, "1e18 per cm³": 125, "1e19 per cm³": 110, "1e20 per cm³": 65.9, "1e21 per cm³": 26.6}, "defects_per_cm3_that_lower_it_by": {"a tenth": 6.6e+18, "half": 1.1e+20}, "with_1e20_defects_per_cm3": {"fall_at_300_K_percent": 48, "added_thermal_resistivity_at_300_K_m_K_per_kW": 7.3, "conductivity_at_300_K_with_part_of_the_scattering_W_per_m_K": {"the change of the bonds alone, as if the guest had no mass": 65.3}, "other_conductivities_W_per_m_K": {"at 200 K": {"pure": 194, "with_defects": 92.5}, "at 400 K": {"pure": 95.0, "with_defects": 53.0}, "at 600 K": {"pure": 61.1, "with_defects": 38.6}, "with boundaries that limit free paths to 20 nm, at 300 K": {"pure": 10.5, "with_defects": 8.47}, "with boundaries that limit free paths to 100 nm, at 300 K": {"pure": 29.5, "with_defects": 18.9}, "with boundaries that limit free paths to 1000 nm, at 300 K": {"pure": 73.1, "with_defects": 37.0}}, "below_which_half_of_the_heat_is_carried_by_relaxation_times_at_300_K": {"frequency_THz": {"pure": 2.1}, "free_path_nm": {"pure": 780}}, "mean_scattering_rates_of_phonons_at_300_K_per_ns": {"0.5 THz": {"by_the_defects": 0.0027, "by_their_bonds_alone": 0.002, "in_the_pure_crystal": 0.74}, "1 THz": {"by_the_defects": 20, "by_their_bonds_alone": 0.08, "in_the_pure_crystal": 1.9}, "1.5 THz": {"by_the_defects": 1.0, "by_their_bonds_alone": 89, "in_the_pure_crystal": 2.6}, "2 THz": {"by_the_defects": 7.9, "by_their_bonds_alone": 7.8, "in_the_pure_crystal": 4.0}, "3 THz": {"by_the_defects": 47, "by_their_bonds_alone": 47, "in_the_pure_crystal": 22}, "4 THz": {"by_the_defects": 39, "by_their_bonds_alone": 29, "in_the_pure_crystal": 33}}}, "lowest_resonance": {"frequency_THz": 1.1}, "the_guest's_neighbours": [{"to": "1 Si", "distance_Å": 1.61, "stretching_constant_eV_per_Å2": 29.5}, {"to": "1 Ge", "distance_Å": 1.8, "stretching_constant_eV_per_Å2": 19.4}, {"to": "1 Ge", "distance_Å": 2.89, "stretching_constant_eV_per_Å2": 1.4}, {"to": "2 Si", "distance_Å": 3.06, "stretching_constant_eV_per_Å2": 1.1}], "principal_stiffnesses_against_moving_that_atom_alone_eV_per_Å2": {"O": [0.8, 3.9, 53.3]}}, "HSE06": {"mean_conductivity_at_300_K_W_per_m_K": {"pure": 133, "1e17 per cm³": 133, "1e18 per cm³": 131, "1e19 per cm³": 114, "1e20 per cm³": 67.2, "1e21 per cm³": 27.3}, "defects_per_cm3_that_lower_it_by": {"a tenth": 5.9e+18, "half": 1e+20}, "with_1e20_defects_per_cm3": {"fall_at_300_K_percent": 50, "added_thermal_resistivity_at_300_K_m_K_per_kW": 7.4, "conductivity_at_300_K_with_part_of_the_scattering_W_per_m_K": {"the change of the bonds alone, as if the guest had no mass": 67.2}, "other_conductivities_W_per_m_K": {"at 200 K": {"pure": 203, "with_defects": 95.2}, "at 400 K": {"pure": 99.5, "with_defects": 53.9}, "at 600 K": {"pure": 64.4, "with_defects": 39.5}, "with boundaries that limit free paths to 20 nm, at 300 K": {"pure": 10.7, "with_defects": 8.65}, "with boundaries that limit free paths to 100 nm, at 300 K": {"pure": 30.5, "with_defects": 19.1}, "with boundaries that limit free paths to 1000 nm, at 300 K": {"pure": 75.5, "with_defects": 37.0}}, "below_which_half_of_the_heat_is_carried_by_relaxation_times_at_300_K": {"frequency_THz": {"pure": 2.2}, "free_path_nm": {"pure": 810}}, "mean_scattering_rates_of_phonons_at_300_K_per_ns": {"0.5 THz": {"by_the_defects": 0.0036, "by_their_bonds_alone": 0.0025, "in_the_pure_crystal": 0.68}, "1 THz": {"by_the_defects": 51, "by_their_bonds_alone": 0.17, "in_the_pure_crystal": 1.9}, "1.5 THz": {"by_the_defects": 0.88, "by_their_bonds_alone": 47, "in_the_pure_crystal": 2.6}, "2 THz": {"by_the_defects": 13, "by_their_bonds_alone": 7.1, "in_the_pure_crystal": 3.8}, "3 THz": {"by_the_defects": 47, "by_their_bonds_alone": 49, "in_the_pure_crystal": 22}, "4 THz": {"by_the_defects": 41, "by_their_bonds_alone": 29, "in_the_pure_crystal": 30}}}, "the_guest's_neighbours": [{"to": "1 Si", "distance_Å": 1.6, "stretching_constant_eV_per_Å2": 29.8}, {"to": "1 Ge", "distance_Å": 1.79, "stretching_constant_eV_per_Å2": 19.4}, {"to": "1 Ge", "distance_Å": 2.84, "stretching_constant_eV_per_Å2": 1.6}, {"to": "1 Si", "distance_Å": 3.01, "stretching_constant_eV_per_Å2": 1.1}, {"to": "1 Si", "distance_Å": 3.06, "stretching_constant_eV_per_Å2": 1.0}], "principal_stiffnesses_against_moving_that_atom_alone_eV_per_Å2": {"O": [0.7, 3.6, 54.7]}}, "PBEsol": {"mean_conductivity_at_300_K_W_per_m_K": {"pure": 107, "1e17 per cm³": 107, "1e18 per cm³": 106, "1e19 per cm³": 96.6, "1e20 per cm³": 62.4, "1e21 per cm³": 26.1}, "defects_per_cm3_that_lower_it_by": {"a tenth": 1e+19, "half": 1.6e+20}, "with_1e20_defects_per_cm3": {"fall_at_300_K_percent": 42, "added_thermal_resistivity_at_300_K_m_K_per_kW": 6.7, "conductivity_at_300_K_with_part_of_the_scattering_W_per_m_K": {"the change of the bonds alone, as if the guest had no mass": 60.5}, "other_conductivities_W_per_m_K": {"at 200 K": {"pure": 168, "with_defects": 89.7}, "at 400 K": {"pure": 77.5, "with_defects": 48.7}, "at 600 K": {"pure": 48.1, "with_defects": 34.0}, "with boundaries that limit free paths to 20 nm, at 300 K": {"pure": 9.7, "with_defects": 7.96}, "with boundaries that limit free paths to 100 nm, at 300 K": {"pure": 26.1, "with_defects": 17.4}, "with boundaries that limit free paths to 1000 nm, at 300 K": {"pure": 61.0, "with_defects": 34.3}}, "below_which_half_of_the_heat_is_carried_by_relaxation_times_at_300_K": {"frequency_THz": {"pure": 1.9}, "free_path_nm": {"pure": 840}}, "mean_scattering_rates_of_phonons_at_300_K_per_ns": {"0.5 THz": {"by_the_defects": 0.0052, "by_their_bonds_alone": 0.0034, "in_the_pure_crystal": 0.9}, "1 THz": {"by_the_defects": 0.64, "by_their_bonds_alone": 1.5, "in_the_pure_crystal": 2.1}, "1.5 THz": {"by_the_defects": 1.0, "by_their_bonds_alone": 3.3, "in_the_pure_crystal": 2.7}, "2 THz": {"by_the_defects": 19, "by_their_bonds_alone": 12, "in_the_pure_crystal": 7.5}, "3 THz": {"by_the_defects": 42, "by_their_bonds_alone": 40, "in_the_pure_crystal": 34}, "4 THz": {"by_the_defects": 44, "by_their_bonds_alone": 31, "in_the_pure_crystal": 35}}}, "the_guest's_neighbours": [{"to": "1 Si", "distance_Å": 1.63, "stretching_constant_eV_per_Å2": 26.5}, {"to": "1 Ge", "distance_Å": 1.82, "stretching_constant_eV_per_Å2": 16.6}, {"to": "1 Ge", "distance_Å": 2.82, "stretching_constant_eV_per_Å2": 1.4}, {"to": "1 Si", "distance_Å": 3.02, "stretching_constant_eV_per_Å2": 0.9}, {"to": "1 Si", "distance_Å": 3.04, "stretching_constant_eV_per_Å2": 0.9}], "principal_stiffnesses_against_moving_that_atom_alone_eV_per_Å2": {"O": [0.7, 4.3, 46.9]}}}, "structure": {"host": {"cell_in_Å": {"r²SCAN": {"a": 5.553}, "HSE06": {"a": 5.546}, "PBEsol": {"a": 5.56}}, "sites_in_r²SCAN": [["Ge", "4a", 0.0, 0.0, 0.0], ["Si", "4c", 0.25, 0.25, 0.25]], "starting_structure": "a calculated one from the Materials Project"}, "the_guest's_place_in_r²SCAN_as_fractions_of_the_cell": [0.162, 0.946, 0.84], "nearby_atoms_in_r²SCAN_in_Å_from_the_guest_with_x_along_a_and_y_in_the_plane_of_a_and_b": [["O", 0.0, 0.0, 0.0], ["Si", 0.72, -1.24, -0.73], ["Ge", -1.2, 0.62, 1.19], ["Ge", 2.03, 0.24, -2.04], ["Si", 0.45, 1.81, 2.41], ["Si", -2.42, 1.81, -0.46], ["Ge", 1.93, -2.53, 0.86], ["Ge", -0.87, -2.53, -1.94], ["Si", -2.36, -1.11, 2.34], ["Ge", 1.85, 3.05, 0.88], ["Ge", -0.89, 3.05, -1.86], ["Si", 3.25, 1.65, -0.52], ["Si", 0.51, 1.65, -3.26], ["Si", 3.25, -1.08, 2.26], ["Ge", 1.85, 0.3, 3.66], ["Si", -2.27, -1.08, -3.26], ["Ge", -3.68, 0.3, -1.87]]}, "notes": {"on all the methods": ["These values are for this defect alone, spread at random, with no clusters or precipitates. The higher concentrations may be far more than the crystal can dissolve.", "Spin–orbit coupling is left out.", "In r²SCAN, the added resistivity at 1e20 per cm³ changes by 1.1% without the finest mesh of wavevectors, by relaxation times, and by 0.52% if the second neighbours' own force constants come from the strain alone.", "In the small supercell, one k-point leaves a force of up to 0.22 eV/Å in r²SCAN on the structure that was relaxed with several. So the defect feels its periodic images strongly there, and the other methods' differences from r²SCAN are less sure.", "The real material's atoms are disordered, which scatters phonons strongly. This ordered model conducts much better, so a defect lowers its conductivity by a larger share.", "The pure crystal's own force constants and scattering rates were calculated once beforehand, in 105 core-hours, which the runs below leave out."], "on r²SCAN": ["The guest is held so loosely that it would move by 0.43 Å (root mean square) along its softest direction at 300 K, against 0.08 Å in the pure crystal. Harmonic force constants describe that poorly, so these values are rough."], "on HSE06": ["The guest is held so loosely that it would move by 0.49 Å (root mean square) along its softest direction at 300 K, against 0.08 Å in the pure crystal. Harmonic force constants describe that poorly, so these values are rough."], "on PBEsol": ["The guest is held so loosely that it would move by 0.55 Å (root mean square) along its softest direction at 300 K, against 0.08 Å in the pure crystal. Harmonic force constants describe that poorly, so these values are rough."]}, "run_times": ["r²SCAN relaxation in VASP, 2 runs (65 to 217 atoms): 764 to 1,123 s each on 32 vCPUs (AMD EPYC).", "r²SCAN relaxation in VASP (65 atoms): 92 s on 16 vCPUs (AMD EPYC).", "r²SCAN force constants in VASP, 2 runs (65 atoms): 749 to 3,774 s each on 16 vCPUs (AMD EPYC, Intel Xeon).", "the change in the force constants, and the supercell's stability, 4 runs: 1 to 2 s each on 4 vCPUs (AMD EPYC).", "r²SCAN force constants in VASP, 9 runs (217 atoms): 1,084 to 2,815 s each on 32 vCPUs (AMD EPYC, Intel Xeon).", "the T-matrix, and the Boltzmann equation in phono3py, 3 runs: 271 to 358 s each on 16 vCPUs (AMD EPYC, Intel Xeon).", "the scattering's phase shifts, for any resonances, 3 runs: 68 to 70 s each on 16 vCPUs (AMD EPYC, Intel Xeon).", "HSE06 relaxation in VASP (65 atoms): 822 s on 16 vCPUs (AMD EPYC).", "HSE06 force constants in VASP, 2 runs (65 atoms): 1,665 to 2,308 s each on 16 vCPUs (Intel Xeon).", "PBEsol relaxation in VASP (65 atoms): 73 s on 16 vCPUs (AMD EPYC).", "PBEsol force constants in VASP (65 atoms): 484 s on 16 vCPUs (Intel Xeon)."]}